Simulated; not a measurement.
{"formula": "Ba2MgO2Cl2", "space_group": "I4/mmm", "property": "orbital make-up of the electronic states", "method": {"name": "r²SCAN, with Löwdin's projections of the states", "program": "our DFT code", "known_error": "In our tests on 61 crystals, our DFT code and VASP agreed within 0.05 eV on a centre and 1 point on a share nine times in ten, but another choice of orbitals often changes a share by 10 to 60% of itself, and typically moves a centre by 0.1 eV, or by 0.3 for an early metal's d and 0.7 for a metal's p."}, "notes": ["Our DFT code projects the states on free atoms' orbitals, made orthogonal by Löwdin's method, and our own script averages over energy, so counts and shares are approximate.", "A shell's centre is the mean energy of the middle 80% of its filled states, over all its element's atoms, and its marks are the means around their 10% and 90% points. Its count includes its share of the bonds, so a formally empty shell has one too.", "What a shell has below the lowest energy that is counted, as in the 2s bands of N, O and F, is left out, so its count can be short.", "Energies are from the valence-band top, and states are counted down to −12 eV, or −17 for Ba 5p. A shell may have gaps between its marks, so its centre is a mean and needn't be a level. Weight in a distant band can pull a mark far out, and the centre too.", "The shares of the highest filled and the lowest empty state are means over any states that are degenerate with them. Those within 0.3 eV can differ, since a flatter band nearby can outweigh that state.", "The rest of the states lies in shells that aren't named, such as most elements' outer s, or in no orbital, as between the atoms. Most metals' empty p shells aren't projected on, so their neighbours' counts and shares take in part of that weight.", "The empty d shell of Ba is projected on for the shares, and not for the counts.", "The d shell of Ba is wide enough to take in part of the neighbours' states, so its weight in the filled states can be too high.", "These states are calculated without spin–orbit coupling, which would split Ba 5p.", "The remaining notes are on the crystal's structure and ground state.", "The gap in r²SCAN is typically 20 to 30% too narrow, by our tests."], "structure": {"cell": {"a": 4.239, "c": 15.884}, "sites": [["Ba", "4e", 0, 0, 0.3907], ["Mg", "2a", 0, 0, 0], ["O", "4c", 0, 0.5, 0], ["Cl", "4e", 0, 0, 0.1773]], "relaxed_in": "r²SCAN", "starting_structure": "a calculated one from the Alexandria database"}, "values": {"filled_shells": {"Ba 5p": {"electrons_per_atom": 6.0, "centre_eV": -11.09, "lower_mark_eV": -11.6, "upper_mark_eV": -10.3}, "O 2p": {"electrons_per_atom": 5.5, "centre_eV": -1.12, "lower_mark_eV": -2.7, "upper_mark_eV": -0.3}, "Cl 3p": {"electrons_per_atom": 5.8, "centre_eV": -3.16, "lower_mark_eV": -3.9, "upper_mark_eV": -2.5}}, "shares_within_0.3_eV_of_the_valence_band_top_percent": {"O 2p": 91, "Ba 5d": 4, "Cl 3p": 2, "the rest": 3}, "shares_within_0.3_eV_of_the_conduction_band_bottom_percent": {"Ba 5d": 82, "O 2p": 1, "the rest": 17}, "shares_of_the_highest_filled_state_percent": {"O 2p": 94, "Ba 5d": 5, "the rest": 1}, "shares_of_the_lowest_empty_state_percent": {"Ba 5d": 84, "the rest": 16}}, "ground_state": {"method": "r²SCAN", "program": "our DFT code", "energy_above_hull_meV_per_atom": 52, "magnetic_order": "none"}, "notes_on_the_results": {"notes": ["The highest energy at which Ba 5p holds most of the states is −10.67 eV, and the next band begins 6.30 eV above that."]}, "run_times": {"this_property": ["Our DFT code, r²SCAN single point with density of states, 2 runs (7 atoms, 6×6×6 k-mesh, 14×14×14 k-mesh for the density of states): 14 to 22 s each on 16 vCPUs (Intel Xeon).", "Of these, the runs added for the analysis of the shells (methods run: r²SCAN) used 3.7 vCPU-minutes.", "Of these, the runs added for the analysis of the band edges (methods run: r²SCAN) used 5.9 vCPU-minutes.", "A calculation may also rest on runs that weren't added for it."]}}